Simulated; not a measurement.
{"step": "Ti(NH2)Cl2* → Ti(NH2)Cl* + Cl*", "face": "TiN(100)", "about": "Part of a network of reactions for the thermal atomic layer deposition of TiN on itself. The slab was cut from the crystal at rev-vdW-DF2's lattice (a = 4.230 Å), and is 6.4 Å thick, with its lowest 50% of atoms held and N and Ti outermost. In rev-vdW-DF2 it had the lowest surface energy of 6 endings with the film's own formula, of 6 low-index faces that aren't polar, each in its smallest cell. In rev-vdW-DF2's tests of this slab with Cl, CO and an adatom, a finer k-mesh than the energies' moved an energy of adsorption by up to 0.03 eV (1.4%), a wider cell (where the site was the same) by 0.010 eV (0.5%), and more held layers by 0.12 eV (6.2%), where the percentages are of those energies' mean size. Its low work function can bring the program's warning of density in the vacuum, but 7.5 Å more vacuum moved the energies of NH₃, NH₂ and Br by under 0.001 eV (0.1% of their binding). Vibrations are taken on a rigid slab, so by the reduced mass the stretch of a bond to one of its N, other than H's, can be a quarter or more too low.", "method": "Plane-wave PAW DFT in our DFT code. rev-vdW-DF2 made the structures and vibrations, from starts that learned potentials proposed, and r²SCAN+rVV10, optB88-vdW and RPBE are single points on those structures. optB88-vdW is close kin to rev-vdW-DF2, so their agreement shows little, and RPBE has no dispersion, so it binds large fragments too weakly. A star marks what is adsorbed. Each fragment is alone in its cell on a clean face, where a film that grows is crowded and rough. Energies are electronic, with no zero-point energy unless they say so. The slab is Ti48N48, with its lowest 48 atoms held, in a cell of 1.07 nm² by 22.5 Å, with a dipole correction. Its k-mesh is 2×2 shifted for structures and 3×3 for energies, which are extrapolated from a Gaussian smearing of 0.2 eV. Each energy had a search for lower electronic states. rev-vdW-DF2's also tested for a magnet, and the other methods have spin only where it found one. Wavenumbers are with the slab held still, so by the reduced mass the stretch of a bond to one of its atoms is too low, by up to about half where that atom is much the lighter. Reactants and products are each at their lowest found, and apart, from runs that aren't among those timed here. Atoms count as bonded within 1.22 times the sum of their covalent radii plus 0.1 Å, and hollows of different stacking aren't told apart.", "search": "The learned potential PET-MAD began 18 scans and 40 guesses with the bonds half made, and refined the lowest, which it also tried at 24 other places. Another learned potential climbed from 32 copies of the lowest tops. DFT tried 1 of the lowest paths, and a lower one may exist. Moves between sites and conformers are taken to be faster than the step. One calculator jumped between all these structures, which is the likely cause of any warning on its trajectory's energy.", "known_errors": ["Against 15 barriers of small molecules on Ru, Rh, Ir and NiAl, derived from measurements (three are those of functionals that match molecular beams, one of them RPBE), the mean absolute error was 0.41 eV (46% of the mean size) in rev-vdW-DF2, 0.50 (55%) in r²SCAN+rVV10, 0.35 (39%) in optB88-vdW and 0.16 (18%) in RPBE. On average rev-vdW-DF2 put the 7 from the gas 0.56 eV (77%) too low, the 5 splittings on the surface 0.29 eV (31%) too low and the 3 recombinations 0.28 eV (22%) too high. In rev-vdW-DF2, 29 differences between them of over 0.2 eV (0.87 on average) were 58% off, and 86% had the right sign. So rev-vdW-DF2 missed our pass mark (0.2 eV and 25%, with differences under 50% off and 85% right in sign). RPBE met it. Trends between faces are barely tested. No measured case had a halogen, a precursor or a large ligand, or was on Mo or a silicide.", "In all 26 whole reactions that were checked against tabulated enthalpies (of metal halides, carbonyls and RuO₄), all four methods put the way from the gaseous precursor to the film too far uphill, by a mean 1.6 to 1.9 eV a molecule (47% to 57% of the mean size). Their spread doesn't show this error, and how it's shared among the steps is unknown.", "A random 162 steps were searched again on PET-MAD alone, about three times as hard and from another seed. In rev-vdW-DF2 its top was over 0.1 eV lower (about 14% of a typical barrier) in 24, and that much higher in 11. Only 10 of the lower ones were converged saddles that lead to the products, and those were at most 0.5 eV lower.", "As a test of the program alone, VASP made r²SCAN+rVV10 single points on the same structures for 1099 steps of smaller fragments without spin. Its barriers differed from our DFT code's by a mean 0.004 eV (0.6% of their mean size), and by at most 0.03."], "outcome": "The top is a saddle that was converged on DFT's forces, with a negative curvature along its mode. DFT relaxations from its two sides gave the structures before and after it. Those could stop at 0.05 eV/Å, so either may be a shelf and no true minimum.", "top_above_the_reactants_eV": {"rev-vdW-DF2": 0.87, "r²SCAN+rVV10": 0.78, "optB88-vdW": 0.82, "RPBE": 0.86, "range": "0.09 eV, 11% of their mean size (0.09 eV without RPBE)"}, "reaction_energy_eV": {"rev-vdW-DF2": 0.69, "r²SCAN+rVV10": 0.55, "optB88-vdW": 0.63, "RPBE": 0.55, "range": "0.14 eV, 23% of their mean size (0.14 eV without RPBE)", "signs": "agree"}, "rates": {"about": "By transition-state theory, at kT/h over the highest in free energy of the top and the two sides, with no tunnelling, diffusion or count of equivalent paths. Where two fragments meet, a constant is per site, and is to be multiplied by both coverages. The adsorbate's atoms vibrate harmonically on a rigid slab, with imaginary modes and those under 50 cm⁻¹ raised to that, which understates the entropy of what is loosely bound.", "°C": [200, 300, 400], "forward": {"rev-vdW-DF2_zero_point_change_to_the_top_eV": -0.01, "rev-vdW-DF2_prefactor_over_the_top_at_300_°C_per_s": "2.9e+12", "log10_rate_constant_per_s": {"rev-vdW-DF2": [3.3, 5.0, 6.1], "r²SCAN+rVV10": [4.3, 5.8, 6.8], "optB88-vdW": [3.9, 5.4, 6.5], "RPBE": [3.4, 5.0, 6.1], "range": [1.0, 0.8, 0.7], "range_without_RPBE": [1.0, 0.8, 0.7]}}, "backward": {"rev-vdW-DF2_zero_point_change_to_the_top_eV": 0.0, "rev-vdW-DF2_prefactor_over_the_top_at_300_°C_per_s": "1.9e+12", "log10_rate_constant_per_s": {"rev-vdW-DF2": [10.4, 10.7, 10.9], "r²SCAN+rVV10": [9.9, 10.3, 10.6], "optB88-vdW": [10.3, 10.6, 10.9], "RPBE": [8.9, 9.5, 9.9], "range": [1.5, 1.2, 1.0], "range_without_RPBE": [0.5, 0.4, 0.3]}}}, "in_rev-vdW-DF2": {"apart": {"Ti(NH2)Cl2*": "Ti to 1 N and 4 Ti; Cl to 1 Ti (×2); N to 1 Ti", "Ti(NH2)Cl*": "Ti to 1 N and 4 Ti; Cl to 1 Ti; N to 1 Ti", "Cl*": "Cl to 1 Ti"}, "along_the_path": {"before": {"eV_against_the_top_on_the_structures_mesh": -0.83, "parting_Ti1–Cl2_Å": 2.33, "bonded": "Ti to 1 N and 4 Ti; Cl to 1 Ti (×2); N to 1 Ti"}, "top": {"eV_against_the_top_on_the_structures_mesh": 0.0, "parting_Ti1–Cl2_Å": 3.5, "bonded": "Ti to 1 N and 4 Ti; Cl to 2 Ti; Cl to 1 Ti; N to 1 Ti"}, "after": {"eV_against_the_top_on_the_structures_mesh": -0.22, "parting_Ti1–Cl2_Å": 4.69, "bonded": "Ti to 1 N and 4 Ti; Cl to 1 Ti (×2); N to 1 Ti"}}, "at_the_top": {"bonds_to_the_slab_Å": {"Ti1–N(s)": [1.88], "Ti1–Ti(s)": [2.89, 2.92, 2.96, 2.97], "Cl2–Ti(s)": [2.7, 2.8], "Cl3–Ti(s)": [2.65], "N4–Ti(s)": [2.21]}, "own_bonds_Å": {"Ti1–Cl3": 2.32, "Ti1–N4": 2.02, "N4–H5": 1.02, "N4–H6": 1.03}, "bader_charge_e": -0.64, "bader_charges_e": {"Ti1": 1.35, "Cl2": -0.72, "Cl3": -0.69, "N4": -1.3, "H5": 0.35, "H6": 0.37}, "work_function_eV": {"clean": 3.17, "with_it": 3.97}, "d_band_centre_of_the_bonded_atoms_when_clean_eV": 0.79, "largest_move_of_a_slab_atom_Å": 0.19, "wavenumbers_cm-1": "63i 66 86 115 118 150 154 183 298 303 396 470 553 594 675 1440 3328 3439", "structure_Å": "Ti1 0.00 0.00 1.89; Cl2 -0.46 -3.44 2.32; Cl3 2.16 0.44 2.60; N4 -1.96 -0.39 2.18; H5 -2.58 0.30 2.61; H6 -2.13 -1.31 2.60; Ti(s) -2.13 -0.41 -0.03; Ti(s) -0.39 2.18 -0.08; Ti(s) 2.20 0.45 -0.06; Ti(s) 0.43 -2.18 -0.01; N(s) 0.04 0.01 0.01; Ti(s) -1.20 -4.53 -0.04"}}, "run_times": ["a search for a fragment's poses with the learned potential PET-MAD (102 atoms): 321 s on 16 vCPUs (AMD EPYC).", "a search for a step's saddles with the learned potential PET-MAD (102 atoms): 483 s on 16 vCPUs (Intel Xeon).", "rev-vdW-DF2 search for a saddle and its ends in our DFT code, with the learned potential PET-MAD choosing the steps (102 atoms): 622 s on 16 vCPUs (Intel Xeon).", "rev-vdW-DF2 relaxation of a slab in our DFT code (96 atoms): 72 s on 16 vCPUs (Intel Xeon).", "rev-vdW-DF2 single point on a slab in our DFT code, with a search for lower electronic states, 3 runs (96 to 102 atoms): 50 to 423 s each on 16 vCPUs (AMD EPYC, Intel Xeon).", "r²SCAN+rVV10 single point on a slab in our DFT code, with a search for lower electronic states, 2 runs (96 to 102 atoms): 131 to 246 s each on 16 vCPUs (AMD EPYC, Intel Xeon).", "optB88-vdW single point on a slab in our DFT code, with a search for lower electronic states, 2 runs (96 to 102 atoms): 105 to 132 s each on 16 vCPUs (Intel Xeon).", "RPBE single point on a slab in our DFT code, with a search for lower electronic states, 2 runs (96 to 102 atoms): 43 to 47 s each on 16 vCPUs (AMD EPYC, Intel Xeon).", "searches for saddles and their ends with a learned potential, and not DFT (102 atoms): 27 s on one shared H100.", "rev-vdW-DF2 force constants of an adsorbate by finite differences in our DFT code (102 atoms): 1,592 s on 16 vCPUs (Intel Xeon)."]}